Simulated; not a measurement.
{"formula": "Al(SO4)(OH)·3H2O", "space_group": "P-1", "property": "refractive index and optical absorption", "method": {"name": "r²SCAN+rVV10 by independent particles, moved to HSE06's gap, without excitons, local fields, phonons or spin–orbit coupling", "program": "dft", "known_error": "In our tests on three crystals of molecules or rare-gas atoms the refractive index was 6 to 9% too high, partly because their relaxed cells are denser than the measured ones."}, "notes": ["The onsets rest on HSE06's gap, which is too narrow in such crystals, and leave out excitons, which lower a real edge and so take back much of that error, or reverse it. In our two tests, that gap lay 0.3 and 0.4 eV above the measured edge of absorption.", "The remaining notes are on the crystal's structure and ground state.", "In a crystal of molecules, the gap in r²SCAN+rVV10 was typically 35 to 45% narrower than by G₀W₀ in our tests."], "values": {"refractive_index_at_long_wavelengths": 1.53, "electronic_permittivity": 2.34, "refractive_index_at_589_nm": 1.54, "birefringence_at_long_wavelengths": 0.006, "birefringence_at_589_nm": 0.007, "abbe_number": 93, "onset_of_direct_absorption_at_1_per_μm_eV": 8.75, "onset_above_band_gap_eV": 1.1, "onset_of_direct_absorption_at_10_per_μm_eV": 9.46, "direct_absorption_at_589_nm_per_μm": 0, "efficiency_of_an_ideal_solar_cell_0.5_μm_thick_by_direct_absorption_percent": 0.0}, "structure": {"cell": {"a": 5.483, "b": 7.445, "c": 7.641, "alpha": 73.49, "beta": 86.25, "gamma": 75.16}, "sites": [["Al", "2i", 0.1128, 0.1274, 0.3513], ["H", "2i", 0.1142, 0.793, 0.9445], ["H", "2i", 0.1519, 0.254, 0.0074], ["H", "2i", 0.1662, 0.5214, 0.6898], ["H", "2i", 0.174, 0.6399, 0.4801], ["H", "2i", 0.1797, 0.0803, 0.6857], ["H", "2i", 0.3692, 0.3835, 0.3131], ["H", "2i", 0.4433, 0.8328, 0.6494], ["S", "2i", 0.4213, 0.7778, 0.1969], ["O", "2i", 0.0244, 0.2442, 0.1046], ["O", "2i", 0.106, 0.6496, 0.6016], ["O", "2i", 0.1482, 0.0068, 0.6071], ["O", "2i", 0.3001, 0.2922, 0.8012], ["O", "2i", 0.3048, 0.6161, 0.2894], ["O", "2i", 0.3246, 0.8685, 0.0108], ["O", "2i", 0.3595, 0.9186, 0.3081], ["O", "2i", 0.3817, 0.2452, 0.3291]], "relaxed_in": "r²SCAN+rVV10", "starting_structure": "a calculated one from the Open Quantum Materials Database"}, "ground_state": {"method": "r²SCAN+rVV10", "program": "dft", "energy_above_hull_meV_per_atom": 0, "magnetic_order": "none"}, "notes_on_the_results": {"notes": ["Every transition is moved up by 1.34 eV, which makes the least direct gap 7.67 eV, as in HSE06. That is also its band gap, to within 0.02 eV.", "The transition across r²SCAN+rVV10's least direct gap, at Γ, is weak: its Kane energy 2|p|²/m is 0.04 eV, as a mean over polarisations. The first transition at that point whose mean Kane energy is 1 eV or more lies 1.08 eV higher.", "Direct absorption that is under 1 per μm, but can still matter in a thick piece, begins at the least direct gap of 7.67 eV.", "Some polarisation reaches 1 per μm at 8.73 eV, and at 8.93 eV all of them do, a spread of 0.20 eV. The first polarisation lies at 34° from a and the last at 37° from c, 83° apart.", "Up to 15 eV, the mean ε₂, smoothed by 0.1 eV, has peaks of 2.7 at 11.3 eV and 2.5 at 13.4 eV."]}, "run_times": {"this_property": ["HSE06 single point with band energies (34 atoms, 24 k-points, bands at 6 k-points): 36 s on 16 vCPUs (Intel Xeon).", "r²SCAN+rVV10 single point with independent-particle optics (34 atoms, 60 k-points, 144 bands, k·p interpolation between the k-points): 30 s on 16 vCPUs (Intel Xeon).", "r²SCAN+rVV10 single point with independent-particle optics (34 atoms, 60 k-points, 1 k-point for the optics, 57 empty bands): 19 s on 16 vCPUs (Intel Xeon).", "Together these used 23 vCPU-minutes."]}}